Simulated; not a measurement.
{"formula": "Cr2ZrO8", "space_group": "P-3m1", "property": "refractive index and optical absorption", "method": {"name": "r²SCAN+rVV10 by independent particles, moved to HSE06's gap, without excitons, local fields, phonons or spin–orbit coupling", "program": "dft", "known_error": "In our tests on 54 crystals with direct gaps over 1.2 eV, it missed the refractive index measured below the gap by 3% on average, while Abbe numbers were about a quarter too high, and absorption near the edge was often only half the measured."}, "notes": ["Local fields would lower the index and the absorption most for light polarised perpendicular to its layers. In our tests on four layered semiconductors, that index less the one within the layers was 0.2 to 0.6 too high, so a large birefringence may be half the real one, and a small one many times too small or of the wrong sign.", "The chromate ion also absorbs light below this gap, by an excitation within the ion, so the gap is no edge of absorption. The onsets and the Abbe number are then too high, and the index too low.", "The onsets share the error of HSE06's gap. We have no test on chromates, and in our tests on 35 oxides of other early transition metals with wide gaps, HSE06 lay 1.0 eV above the measured edge of absorption on average.", "The remaining notes are on the crystal's structure and ground state.", "The gap in r²SCAN+rVV10 is typically 20 to 30% too narrow, by our tests."], "values": {"refractive_index_at_long_wavelengths": 2.25, "electronic_permittivity": 5.05, "refractive_index_at_589_nm": 2.38, "refractive_index_at_589_nm_by_polarisation": {"across c": 2.37, "along c": 2.39}, "birefringence_at_long_wavelengths": 0.022, "birefringence_at_589_nm": 0.013, "abbe_number": 12, "onset_of_direct_absorption_at_1_per_μm_eV": 3.46, "onset_above_band_gap_eV": 0.13, "onset_of_direct_absorption_at_10_per_μm_eV": 3.74, "direct_absorption_at_589_nm_per_μm": 0, "efficiency_of_an_ideal_solar_cell_0.5_μm_thick_by_direct_absorption_percent": 1.4}, "structure": {"cell": {"a": 5.708, "c": 5.334}, "sites": [["Cr", "2d", "1/3", "2/3", 0.3172], ["Zr", "1a", 0, 0, 0], ["O", "2d", "1/3", "2/3", 0.6112], ["O", "6i", 0.1739, 0.8261, 0.2183]], "relaxed_in": "r²SCAN+rVV10", "starting_structure": "a guess, made by putting other elements into another crystal's structure, and relaxing or resizing it with learned potentials"}, "ground_state": {"method": "r²SCAN+rVV10", "program": "dft", "energy_above_hull_meV_per_atom": 0, "magnetic_order": "none"}, "notes_on_the_results": {"notes": ["Every transition is moved up by 0.99 eV, which makes the least direct gap 3.43 eV, as in HSE06. The band gap in HSE06 is 3.33 eV, and without phonons nothing is absorbed between the two.", "The transition across r²SCAN+rVV10's least direct gap, at A, is forbidden or nearly so: its Kane energy 2|p|²/m is under 0.01 eV. The first transition at that point whose mean Kane energy is 1 eV or more lies 0.20 eV higher.", "The polarisations' onsets lie close together: their spread, from where one reaches 1 per μm to where all do, is 0.03 eV.", "Up to 10 eV, the mean ε₂, smoothed, has peaks of 8.1 at 4.3 eV, 6.4 at 5.9 eV and 6.6 at 7.9 eV."]}, "run_times": {"this_property": ["HSE06 single point with band energies (11 atoms, 80 k-points, bands at 5 k-points): 21 s on 16 vCPUs (AMD EPYC).", "r²SCAN+rVV10 single point with independent-particle optics, 2 runs (11 atoms, 150 k-points): 13 s (1 k-point for the optics, 32 empty bands) and 4.1 min (49 empty bands) on 4 vCPUs (AMD EPYC).", "Together these used 23 vCPU-minutes."]}}